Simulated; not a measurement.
{"formula": "Ca11Al14O32", "space_group": "C2", "property": "point defect", "of": {"defect": "interstitial H"}, "method": {"name": "r²SCAN supercell at one k-point, searched from several starting structures in PBEsol, corrected for its size, and set against HSE06's band edges", "program": "VASP 6.6.1, with our DFT code for the band edges and the permittivity, and pydefect 0.10.1 for the correction", "known_error": "Hydrogen's levels were 0.07 eV from measured ones on average in eight semiconductors, though in wide gaps it came out deep where a shallow state is also seen; formation energies were 0.5 eV off for Schottky and Frenkel pairs, nearly all in halides, and a like calculation of neutral oxygen vacancies was 0.8 eV off."}, "notes": ["Charges from +1 to −1 were calculated, in a supercell of 57 atoms whose images lie 10.4 Å apart. There, at one mean-value k-point, away from Γ, VASP relaxed eleven defect structures with PBEsol, and then, with r²SCAN, the best at each charge that the defect held. A relaxation stops, often at its first step in the second functional, once it is predicted to gain under 4 meV more in the first or 8 meV in the second, and that gain is counted. One that runs out of steps may have up to 50 meV left. The size correction (after Kumagai and Oba) uses a static permittivity of 5.8 to 6.3 by axis.", "Only its likeliest places were calculated, so a lower one may have been missed. Only the nearest neighbours are listed, so longer bonds may be left out. HSE06 often makes so wide a gap too narrow, by a few tenths of an eV or, in the widest, by over 2 eV, so levels may lie further from one edge or both than is given, and one just inside the true gap may be missed. The edges' error also passes into the formation energies of charged states, and of those with a shallow or localised carrier.", "The remaining notes are on the crystal's structure and ground state.", "The gap in r²SCAN is typically 20 to 30% too narrow, by our tests."], "structure": {"cell": {"a": 16.972, "b": 11.986, "c": 11.945, "beta": 134.74}, "sites": [["Ca", "2a", 0, 0, 0], ["Ca", "2a", 0, 0.4742, 0], ["Ca", "2b", 0, 0.7275, 0.5], ["Ca", "4c", 0.1124, 0.8637, 0.8609], ["Ca", "4c", 0.1338, 0.3558, 0.3882], ["Ca", "4c", 0.2477, 0.1111, 0.6321], ["Ca", "4c", 0.2499, 0.6098, 0.8871], ["Al", "2a", 0, 0.7359, 0], ["Al", "2b", 0, 0.9886, 0.5], ["Al", "4c", 0.017, 0.5936, 0.2498], ["Al", "4c", 0.0176, 0.1269, 0.2868], ["Al", "4c", 0.1255, 0.3592, 0.8735], ["Al", "4c", 0.2263, 0.8772, 0.2124], ["Al", "4c", 0.2325, 0.8434, 0.7496], ["Al", "4c", 0.2492, 0.6098, 0.6251], ["O", "4c", 0.0325, 0.2602, 0.7382], ["O", "4c", 0.0434, 0.4652, 0.8492], ["O", "4c", 0.0556, 0.6449, 0.1548], ["O", "4c", 0.0622, 0.0582, 0.4525], ["O", "4c", 0.0644, 0.6787, 0.748], ["O", "4c", 0.0683, 0.0458, 0.8844], ["O", "4c", 0.0948, 0.8274, 0.034], ["O", "4c", 0.1008, 0.8968, 0.6555], ["O", "4c", 0.1475, 0.5534, 0.436], ["O", "4c", 0.1497, 0.1633, 0.3613], ["O", "4c", 0.1805, 0.4235, 0.2456], ["O", "4c", 0.1918, 0.0145, 0.2232], ["O", "4c", 0.1926, 0.7106, 0.6571], ["O", "4c", 0.2148, 0.4128, 0.8607], ["O", "4c", 0.2174, 0.3052, 0.0659], ["O", "4c", 0.2189, 0.2957, 0.6302]], "relaxed_in": "r²SCAN", "starting_structure": "a calculated one from the Materials Project"}, "values": {"host_band_gap_eV": 4.9, "stable_charges": [1, -1], "transition_levels": [{"charges": "+1/-1", "above_valence_band_eV": 3.85, "below_conduction_band_eV": 1.05}], "formation_energy_with_fermi_level_at_valence_band_top_eV": {"+1": -2.72, "-1": 4.98}, "formation_energy_with_fermi_level_in_mid_gap_eV": -0.27, "growth_for_these_energies": {"favours_the_defect": "most", "chemical_potentials_from_elements_at_0_K_eV": {"H": -0.71}, "in_equilibrium_with": ["H₂ gas at 1000 K and 1 bar"]}}, "ground_state": {"method": "r²SCAN", "program": "our DFT code", "energy_above_hull_meV_per_atom": 14, "magnetic_order": "none"}, "notes_on_the_results": {"notes": ["Aligned by the mean electrostatic potential, HSE06's valence-band top lies 0.75 eV below r²SCAN's, and its conduction-band bottom 0.33 eV above r²SCAN's, whose gap is 3.82 eV with the supercell's settings. Unless it is said below, a deep level stays put while those edges move, so its depth changes by that edge's shift.", "The level (+1/−1) takes more than one electron at once (negative U), and there the charge 0 lies 0.85 eV higher by a hydrogen-like estimate.", "At a charge of +1, it has 1 O at 0.97 Å. At a charge of −1, it has 2 Ca at 2.43 to 2.77 Å.", "H₂ is taken as no richer than at 1000 K and 1 bar, and all else is at 0 K. Steam and hydrogen's other gaseous compounds are counted only as solids at 0 K, so in a crystal that hydrogen reduces easily the true formation energy is higher. With the Fermi level less than 2.72 eV above the valence-band top its energy is below zero, so it would form until it had pushed the Fermi level back."]}, "run_times": {"this_property": ["Our DFT code, r²SCAN single point (57 atoms, 16 k-points): 16 s on 16 vCPUs (AMD EPYC).", "Our DFT code, HSE06 single point (57 atoms, 2×2×2 k-mesh): 3.5 min on 32 vCPUs (AMD EPYC).", "Our DFT code, r²SCAN single point with band energies (57 atoms, 3×3×3 k-mesh, bands at 4 k-points): 28 s on 16 vCPUs (AMD EPYC).", "Our DFT code, r²SCAN DFPT Γ-point phonons, permittivity and Born charges with their ground state (57 atoms, 16 k-points, further k-points of its own for the field's response): 6.4 min on 16 vCPUs (AMD EPYC).", "pydefect, finite-size charge corrections, 11 runs: 1 to 2 s each on 4 vCPUs (AMD EPYC), summing to 20 s.", "Its runs, timed or not, include those on the perfect crystal, and any on an element, but not those behind its hull of competing phases."]}}